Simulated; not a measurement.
{"material": "5 layers of WSe₂, stacked as AbA BaB CbC BcB CbC", "series": ["5 layers of WSe₂: the stacking changes"], "method": "Plane-wave PAW DFT in VASP, with static nuclei and a dipole correction, for a free-standing stack. It's relaxed in r²SCAN+rVV10 at 380 eV and 12×12 k-points, and again in each of rev-vdW-DF2, optB86b-vdW and LDA, on that method's own lattice. The lattice is the lone layer's. HSE06-D3(BJ) gives single points on the r²SCAN+rVV10 structures, at 350 eV and 6×6 k-points. Levels are generalised Kohn–Sham ones, on the mesh and the lines of symmetry, or for HSE06 on its mesh and at the main method's edges and valleys. Spin–orbit coupling is left out unless it's named, and starts with spin were tried in r²SCAN+rVV10. Each layer's type of structure is assumed, and it may never have been made in that form. The stacking is chosen, and keeps its threefold symmetry. It needn't be the lowest. The FFT grids are set by hand, so that compared runs share them, and VASP warns wherever one is under its accurate size.", "definitions": "A stacking's letters are its planes' sites from the bottom, with capitals for the anions and a space between layers. Two layers are parallel if the sites run the same way from the first plane of each to its second. The binding energy is against the layers alone on the same lattice, per area of one interface, and a spacing is between the facing planes of atoms. The potential's step is the electrostatic potential in the vacuum above less that below, and so is positive where the dipole points up. An electron's vacuum level is that much higher below than above. The polarisation is the dipole per area, which is ε₀ times the step. The moved electrons are those that cross the middle of a gap as the layers are put together.", "known_errors": ["Against measurements, r²SCAN+rVV10's mean absolute error, as a share of their mean, is 16% for the steps of BN's and four dichalcogenides' parallel stacks of 2 to 6 layers (chiefly Wang et al., arXiv:2108.07659, and Cao et al., arXiv:2407.20303; 14 values, mostly too low; 18% in changes between like cases, with 13 of 16 the right way; mark met); 0.3% for hexagonal layers' lattice constants, against their bulk crystals' (11 values, mostly too high; 2.2% in changes between like cases, with 53 of 53 the right way; mark met); 1.6% for the distances between layers' middles, against their bulk crystals' (13 values, mostly too high; 3.4% in changes between like cases, with 67 of 67 the right way; mark met). The marks are our own, and were set beforehand.", "r²SCAN+rVV10's steps are 10% off measured ones in bilayers and 20% in thicker stacks, for BN and dichalcogenides. It puts MoS₂'s above those of WS₂, MoSe₂ and WSe₂, where the one study of all four puts it lowest.", "The LDA has no long-range dispersion. Its binding energies in an early sample of bilayers differ from r²SCAN+rVV10's by 34% (144 cases, mostly below, and 50% at worst).", "Band edges and gaps weren't checked against measurements. These methods' gaps, HSE06's included, are usually under a free layer's quasiparticle gap."], "layers": [{"layer": "WSe₂", "structure": "trigonal prismatic (H)", "r²SCAN+rVV10": {"own_lattice_constant_A": 3.303, "strain_percent": 0.0, "size_of_its_own_step_V": 0.0}}], "each_layer_against_the_one_below": ["antiparallel", "parallel", "antiparallel", "antiparallel"], "lattice_constant_A": {"r²SCAN+rVV10": 3.303, "rev-vdW-DF2": 3.299, "optB86b-vdW": 3.297, "LDA": 3.252}, "binding_energy_meV_per_A2": {"r²SCAN+rVV10": 22.37, "LDA": 13.18}, "spacings_from_the_bottom_A": {"r²SCAN+rVV10": [3.267, 3.275, 3.262, 3.268], "rev-vdW-DF2": [3.177, 3.187, 3.179, 3.178], "optB86b-vdW": [3.188, 3.199, 3.19, 3.189], "LDA": [3.066, 3.092, 3.075, 3.067]}, "potential's_step_mV": {"r²SCAN+rVV10": 48.4, "rev-vdW-DF2": 53.2, "optB86b-vdW": 50.7, "LDA": 65.1, "HSE06-D3(BJ)": 45.5}, "methods_agree_on_its_sign": "yes", "polarisation_pC_per_m": {"r²SCAN+rVV10": 0.429, "rev-vdW-DF2": 0.471, "optB86b-vdW": 0.449, "LDA": 0.576, "HSE06-D3(BJ)": 0.403}, "rise_of_the_mean_potential_at_the_atoms_from_each_layer_to_the_next_mV": {"r²SCAN+rVV10": [7.9, 47.5, 0.2, -7.2], "rev-vdW-DF2": [10.7, 51.7, 0.5, -9.7], "rev-vdW-DF2 with spin–orbit coupling": [10.7, 51.0, 0.4, -9.3], "optB86b-vdW": [9.7, 49.2, 0.5, -8.8], "LDA": [14.3, 62.6, 1.2, -13.1], "HSE06": [8.1, 44.7, 0.2, -7.5]}, "electrons_moved_up_across_each_gap_1e12_per_cm2": {"r²SCAN+rVV10": [-0.08, -1.44, 0.02, 0.1]}, "gap_eV": {"r²SCAN+rVV10": 1.22, "rev-vdW-DF2": 1.028, "rev-vdW-DF2 with spin–orbit coupling": 0.928, "optB86b-vdW": 1.054, "LDA": 0.937, "HSE06": 1.612}, "valence_and_conduction_edges_against_the_vacuum_above_eV": {"r²SCAN+rVV10": [-5.05, -3.83], "rev-vdW-DF2": [-5.069, -4.04], "rev-vdW-DF2 with spin–orbit coupling": [-5.014, -4.086], "optB86b-vdW": [-5.032, -3.979], "LDA": [-5.04, -4.103], "HSE06": [-5.226, -3.614]}, "their_places": {"r²SCAN+rVV10": ["Γ, with 10%, 37%, 34%, 16% and 3% on the layers from the bottom", "0.53 of the way from Γ to K, with 4%, 14%, 33%, 35% and 14% on the layers from the bottom"], "rev-vdW-DF2 with spin–orbit coupling": ["Γ, with 11%, 40%, 33%, 14% and 2% on the layers from the bottom", "0.56 of the way from Γ to K, with 4%, 23%, 44%, 18% and 10% on the layers from the bottom"], "HSE06": ["Γ, with 10%, 36%, 34%, 17% and 3% on the layers from the bottom", "0.53 of the way from Γ to K, with 5%, 15%, 33%, 34% and 14% on the layers from the bottom"]}, "r²SCAN+rVV10_structure": {"cell_A": [[2.8606, -1.6516, 0.0], [2.8606, 1.6516, 0.0], [0.0, 0.0, 44.0]], "fractional_positions": {"Se": "0.0000 0.0000 0.1619; 0.0000 0.0000 0.2377; 0.3333 0.3333 0.3120; 0.3333 0.3333 0.3878; 0.6667 0.6667 0.4622; 0.6667 0.6667 0.5380; 0.3333 0.3333 0.6121; 0.3333 0.3333 0.6880; 0.6667 0.6667 0.7622; 0.6667 0.6667 0.8380", "W": "0.3333 0.3333 0.1998; 0.0000 0.0000 0.3499; 0.3333 0.3333 0.5001; 0.6667 0.6667 0.6501; 0.3333 0.3333 0.8002"}}, "run_times": ["r²SCAN+rVV10 relaxation in VASP, 3 runs (3 atoms): 64 to 112 s each on 8 vCPUs (AMD EPYC).", "r²SCAN+rVV10 relaxation in VASP (15 atoms): 989 s on 16 vCPUs (AMD EPYC).", "r²SCAN+rVV10 single point and bands in VASP (15 atoms): 288 s on 32 vCPUs (AMD EPYC).", "rev-vdW-DF2 relaxation in VASP, 2 runs (3 atoms): 71 to 74 s each on 8 vCPUs (AMD EPYC).", "rev-vdW-DF2 relaxation in VASP (15 atoms): 274 s on 16 vCPUs (AMD EPYC).", "rev-vdW-DF2 single point and bands in VASP (15 atoms): 338 s on 16 vCPUs (AMD EPYC).", "rev-vdW-DF2 single point and bands with spin–orbit coupling in VASP (15 atoms): 1,128 s on 32 vCPUs (AMD EPYC).", "optB86b-vdW relaxation in VASP, 2 runs (3 atoms): 71 to 81 s each on 8 vCPUs (AMD EPYC, Intel Xeon).", "optB86b-vdW relaxation in VASP (15 atoms): 408 s on 16 vCPUs (AMD EPYC).", "optB86b-vdW single point and bands in VASP (15 atoms): 264 s on 16 vCPUs (AMD EPYC).", "LDA relaxation in VASP, 2 runs (3 atoms): 26 to 29 s each on 8 vCPUs (AMD EPYC).", "LDA relaxation in VASP (15 atoms): 554 s on 16 vCPUs (AMD EPYC).", "LDA single point and bands in VASP (15 atoms): 246 s on 16 vCPUs (AMD EPYC).", "r²SCAN+rVV10 single points with spin in VASP (15 atoms): 1,123 s on 16 vCPUs (Intel Xeon).", "r²SCAN+rVV10 single points of the layers, together and alone, in VASP (15 atoms): 540 s on 16 vCPUs (Intel Xeon).", "HSE06-D3(BJ) single point in VASP (15 atoms): 1,207 s on 32 vCPUs (AMD EPYC)."]}